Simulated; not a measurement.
{"formula": "LiLuW2O8", "space_group": "P2/c", "property": "relaxed structure and formation energy", "method": {"name": "r²SCAN", "program": "our DFT code", "known_error": "On oxides and halides in our tests, it missed measured formation enthalpies by 0.07 eV per atom and volumes by 1% on average. Its competing phases and elements may have used any of our builds. Put on one zero, their energies agreed within 0.13 meV per atom in nine of ten, but about one magnetic run in fifty ended in another state."}, "notes": ["A learned potential took the relaxation's first steps, and DFT finished it. No distortion of lower symmetry was looked for, except any that an order of spins or orbitals brings, so the crystal may be unstable against one.", "The values with spin–orbit coupling rest on a further run, with no atom moved. All the others leave it out. In our tests on six compounds, our DFT code and VASP differed by 0.01 eV per atom on average in the coupling's effect on the formation energy.", "The hull is built from a list of measured and predicted phases of these elements, in the same method. Most of those were relaxed by a learned potential and then loosely by DFT, which in a few left the potential's cell as it was.", "In our tests the cohesive energies of 22 transition metals missed by 0.4 eV per atom on average, and a compound carries its elements' errors in proportion.", "A label such as O1 counts that element's sites, in the structure's order.", "The formation energy is relative to bcc Li, hcp Lu (ferromagnetic in r²SCAN, unlike the real metal; the moments lower that metal by about 25 meV per Lu atom), bcc W and O₂ molecules.", "In a wide-gap oxide of Ti, V, Nb, Ta, Mo or W, the gap in r²SCAN is typically 0 to 15% below the measured edge of absorption, by our tests."], "structure": {"cell": {"a": 4.96, "b": 5.863, "c": 10.825, "beta": 115.05}, "sites": [["Li", "2e", 0, 0.2271, 0.25], ["Lu", "2f", 0.5, 0.8178, 0.25], ["W", "4g", 0.2654, 0.32, 0.0153], ["O", "4g", 0.1575, 0.3934, 0.5983], ["O", "4g", 0.2283, 0.1258, 0.1335], ["O", "4g", 0.2809, 0.136, 0.8865], ["O", "4g", 0.3446, 0.4056, 0.3885]], "relaxed_in": "r²SCAN", "before_relaxation": {"source": "a calculated one from the Materials Project", "space_group": "P2/c", "cell": {"a": 5.071, "b": 5.9, "c": 10.945, "beta": 115.25}, "sites": [["Li", "2e", 0, 0.2309, 0.25], ["Lu", "2f", 0.5, 0.8298, 0.25], ["W", "4g", 0.2632, 0.3251, 0.01], ["O", "4g", 0.1606, 0.3877, 0.5994], ["O", "4g", 0.2346, 0.1282, 0.1328], ["O", "4g", 0.2838, 0.1307, 0.8846], ["O", "4g", 0.3387, 0.4078, 0.3893]]}}, "values": {"formation_energy_eV_per_atom": -2.737, "energy_above_hull_meV_per_atom": 0, "cohesive_energy_eV_per_atom": 6.45, "band_gap_eV": 4.02, "gap_is_direct": false, "least_direct_gap_eV": 4.15, "density_g_per_cm3": 7.89, "volume_Å3_per_atom": 11.88, "magnetic_order": "none", "formation_energy_with_spin_orbit_eV_per_atom": -2.726, "band_gap_with_spin_orbit_eV": 3.97, "least_direct_gap_with_spin_orbit_eV": 4.11, "dimensions_of_bonding": 3, "is_polar": false, "nearest_neighbours_Å": {"W–O": 1.78, "Li–O": 2.02, "Lu–O": 2.18}, "neighbours": {"Li": "6 O (2 at 2.02, 2 at 2.11 and 2 at 2.63 Å) [LiO₆ octahedron, uneven bonds, angles 72 to 118°; 2 more O at 3.06 Å]", "Lu": "6 O (2 at 2.18, 2 at 2.19 and 2 at 2.29 Å) [LuO₆ octahedron, angles 76 to 111°]", "W": "6 O at 1.78 to 2.25 Å [WO₆ octahedron, uneven bonds, angles 72 to 103°]", "O1": "2 W at 1.98 and 2.08 Å and 1 Lu at 2.18 Å", "O2": "1 W at 1.78 Å, 1 Li at 2.11 Å and 1 Lu at 2.29 Å", "O3": "1 W at 1.79 Å, 1 Lu at 2.19 Å and 1 Li at 2.63 Å", "O4": "2 W at 1.84 and 2.25 Å and 1 Li at 2.02 Å"}, "shortest_distances_of_other_pairs_Å": {"W–W": 3.26, "Li–W": 3.36, "Li–Lu": 3.45, "Lu–W": 3.62}, "lowest_mixture_of_other_formulas": [{"formula": "Lu2W3O12", "space_group": "C2/c", "share_of_atoms": 0.708, "formation_energy_eV_per_atom": -2.831, "structure_is_from": "the Materials Project"}, {"formula": "Li2WO4", "space_group": "R-3", "share_of_atoms": 0.292, "formation_energy_eV_per_atom": -2.422, "structure_is_from": "the Materials Project"}], "energy_above_that_mixture_meV_per_atom": -25}, "notes_on_the_results": {"notes": ["Through its 6 O, Li shares edges with 2 Lu, and corners with 8 W. Through its 6 O, Lu shares edges with 2 Li, and corners with 8 W. Through its 6 O, W shares edges with 2 W, and corners with 4 Li and 4 Lu.", "An estimate puts this formula's other structure higher. It rests on a stored DFT result in VASP's r²SCAN, shifted by a fit to the scale of our DFT code's r²SCAN. Only the shift depends on a structure that a learned potential relaxed. The nearest is in space group P-1, and is estimated to lie about 15 meV per atom higher.", "The relaxed crystal is itself among the listed phases, one from the Materials Project, and the Materials Project or the COD lists a sample in its space group.", "No moments survive from a start with parallel spins.", "The band gap is indirect, from a point near k = (0.39, 0, −0.29) to the zone-boundary point k = (0, 0.5, 0). The least direct gap lies at the zone-boundary point k = (0, 0.5, 0). Here k is in the reciprocal axes of the conventional cell."]}, "run_times": {"relaxation_and_ground_state": ["Our DFT code, r²SCAN single point, 2 runs (24 atoms): 12 s (24 k-points) and 25 s (36 k-points, spin-polarised) on 4 vCPUs (AMD EPYC).", "Our DFT code, r²SCAN single point (24 atoms, 140 k-points): 12 s on 16 vCPUs (AMD EPYC).", "Our DFT code, r²SCAN relaxation (24 atoms, 36 k-points, 8 steps): 11 s on 16 vCPUs (AMD EPYC).", "Our DFT code, r²SCAN single point with band energies, 3 runs (24 atoms, 36 k-points): from 8 s (bands at 29 k-points) to 14 s (bands at 95 k-points) on 16 vCPUs (AMD EPYC), summing to 32 s.", "Our DFT code, r²SCAN+SOC single point with band energies (24 atoms, 24 k-points, bands at 14 k-points): 18 s on 16 vCPUs (AMD EPYC).", "Together these used 22 vCPU-minutes."]}}